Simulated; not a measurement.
{"formula": "ScZrPdAu", "space_group": "Pmm2", "property": "electric field gradients and quadrupole couplings", "method": {"name": "r²SCAN", "program": "our DFT code", "known_error": "These runs use our DFT code's usual PAW data, as the ground state did."}, "notes": ["The gradients are for atoms at rest. Vzz is the tensor's principal value of largest size. A coupling is the size of eQVzz/h, for the isotope's tabulated quadrupole moment Q (Stone, IAEA, INDC(NDS)-0833, 2021). A site's number counts its element's sites in the structure's order.", "Spin–orbit coupling is left out, which can move the gradients at and beside Au. In our tests it moved some heavy elements' by next to nothing, and Bi's in Bi₂Se₃ by over half.", "The gradients are those of the magnetic state, whose order, uneven filling of the orbitals or slight distortion can give a site a gradient or an asymmetry that the structure's symmetry forbids. Where it makes a site's atoms differ, the largest is given. An NQR line leaves out the hyperfine field of that order, which would split it.", "The remaining notes are on the crystal's structure and ground state.", "r²SCAN can give a metal moments that are too large, or that the real one lacks, and can choose the wrong order."], "caution": "Some of these results are doubtful; see the notes after them.", "values": {"sites": {"Sc": {"Vzz_1e21_V_per_m2": -0.26, "asymmetry": 0.74, "isotope": "45Sc", "quadrupole_coupling_size_MHz": 1.37, "highest_NQR_line_MHz": 0.276}, "Zr": {"Vzz_1e21_V_per_m2": -1.17, "asymmetry": 0.73, "isotope": "91Zr", "quadrupole_coupling_size_MHz": 4.97, "highest_NQR_line_MHz": 1.37}, "Pd1": {"Vzz_1e21_V_per_m2": null}, "Pd2": {"Vzz_1e21_V_per_m2": -5.6, "asymmetry": 0.13, "isotope": "105Pd", "quadrupole_coupling_size_MHz": 89.3, "highest_NQR_line_MHz": 26.7}, "Au1": {"Vzz_1e21_V_per_m2": -6.86, "asymmetry": 0.29, "Vzz_axis": "along c (towards a neighbouring Pd)", "isotope": "197Au", "quadrupole_coupling_size_MHz": 90.7, "highest_NQR_line_MHz": 46.0}, "Au2": {"Vzz_1e21_V_per_m2": -22.3, "asymmetry": 0.01, "Vzz_axis": "along c (towards a neighbouring Pd)", "isotope": "197Au", "quadrupole_coupling_size_MHz": 295, "highest_NQR_line_MHz": 148}}}, "structure": {"cell": {"a": 3.281, "b": 6.533, "c": 7.053}, "sites": [["Sc", "2g", 0, 0.2387, 0], ["Zr", "2g", 0, 0.2708, 0.4837], ["Pd", "1c", 0.5, 0, 0.2624], ["Pd", "1d", 0.5, 0.5, 0.2047], ["Au", "1c", 0.5, 0, 0.7222], ["Au", "1d", 0.5, 0.5, 0.7763]], "relaxed_in": "r²SCAN", "starting_structure": "a calculated one from the Alexandria database"}, "ground_state": {"method": "r²SCAN", "program": "our DFT code", "energy_above_hull_meV_per_atom": 54, "magnetic_order": "antiferromagnetic"}, "notes_on_the_results": {"notes": ["In 10²¹ V/m², Vzz comes out as −0.37 (asymmetry 0.47) at Pd1. That isn't given as a value, since it changes much with the k-points.", "At Au1, a coarser mesh of k-points changes the gradient by 15%.", "By Löwdin's projections in our DFT code, Au1's d orbitals hold 9.58 electrons, and dxy + dx²−y² − (dxz + dyz)/2 − dz² is +0.02, with z along the axis of Vzz; Au2's d orbitals hold 9.56 electrons, and dxy + dx²−y² − (dxz + dyz)/2 − dz² is +0.04, with z along the axis of Vzz. These counts move charge from anions to cations, so they compare only between sites with like neighbours, and to about 0.03 electron. A positive imbalance makes Vzz more positive, but uneven p orbitals, which aren't counted, often outweigh it.", "The gradient at Pd2 is what is left of large parts that cancel. In our repeats of gradients over 0.3 × 10²¹ V/m² that passed our other checks, our DFT code's and VASP's sizes differed by over a quarter at 3 of 36 sites of Pd.", "The gradient at Au1 and Au2 is less sure than the known error says. Those of linear gold(I) were 11 to 38% too small, and those of square-planar gold(III) up to 1.9 mm/s off, most of all where the measured one is near zero.", "At Sc, Zr and Pd2, a coarser mesh of k-points may change the gradient by up to a quarter, or by 0.04 × 10²¹ V/m² where it is small.", "The remaining notes are on the crystal's structure and ground state.", "The crystal's relaxation began in space group P4mm with 4 atoms in the primitive cell, and didn't keep that symmetry.", "The pattern of the opposed spins is in doubt, since the order that was lowest in rougher runs seems to lack a change of structure by which the ground state gained.", "Against the structure on which the magnetic orders were first compared, the lowest one's relaxation strains the crystal by up to 1.3% and shifts atoms by up to 0.27 Å."]}, "run_times": {"this_property": ["Our DFT code, r²SCAN single point with electric field gradients (16 atoms, 600 k-points, spin-polarised): 2.5 min on 16 vCPUs (Intel Xeon).", "Our DFT code, r²SCAN single point with electric field gradients on a coarser k-mesh as a check (16 atoms, 288 k-points, spin-polarised): 5.5 min on 16 vCPUs (Intel Xeon).", "Our DFT code, r²SCAN single point (16 atoms, 768 k-points, spin-polarised): 2.8 min on 16 vCPUs (AMD EPYC).", "Together these used 2.9 vCPU-hours."]}}